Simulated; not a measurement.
{"formula": "In2TeCl", "space_group": "Pmmn", "property": "plasma frequency and Fermi velocity", "method": {"name": "r²SCAN+rVV10", "program": "The DFT code and BoltzTraP2 26.3.1", "known_error": "In our tests on 28 metals, its plasma frequencies missed the measured ones by 13% in the median and were mostly too high, most of all in the magnets Fe and FeSn, at 1.7 and 2.6 times the measured."}, "notes": ["BoltzTraP2 interpolated the bands from 160 irreducible k-points. The sums over the Fermi surface are at 300 K, without spin–orbit coupling. The plasma frequency is Drude's, unscreened. All electrons are taken to have one mean free path λ, which isn't calculated. Correlations that make electrons heavier are left out."], "values": {"plasma_frequency_eV": 3.34, "rms_fermi_velocity_1e5_m_per_s": 7.45, "resistivity_times_mean_free_path_1e-16_ohm_m2": 35.1, "lowest_plasma_frequency_eV": 1.56, "highest_plasma_frequency_eV": 5.26, "resistivity_times_mean_free_path_along_best_axis_1e-16_ohm_m2": 15.3, "resistivity_times_mean_free_path_along_worst_axis_1e-16_ohm_m2": 115}, "structure": {"origin_choice": 2, "cell": {"a": 4.545, "b": 5.918, "c": 8.95}, "sites": [["In", "2a", 0.25, 0.25, 0.0984], ["In", "2a", 0.25, 0.25, 0.5956], ["Te", "2b", 0.25, 0.75, 0.142], ["Cl", "2b", 0.25, 0.75, 0.684]], "relaxed_in": "r²SCAN+rVV10", "starting_structure": "a calculated one from the Alexandria database"}, "ground_state": {"method": "r²SCAN+rVV10", "program": "dft", "energy_above_hull_meV_per_atom": 99, "magnetic_order": "none"}, "notes_on_the_results": {"notes": ["The plasma frequency is 5.26 eV along b, 1.85 along a and 1.56 along c, with a root mean square of 3.34. On their own k-mesh, these sums have 0.23 states per eV and atom at the Fermi level.", "The resistivity times λ is 15.3 × 10⁻¹⁶ Ω m² along b, 89.2 along a and 115 along c, with a harmonic mean of 35.1."]}, "run_times": {"this_property": ["r²SCAN+rVV10 single point with band energies, 3 runs (8 atoms, 180 k-points): from 7 s (bands at 160 k-points) to 21 s (bands at 320 k-points) on 16 vCPUs (Intel Xeon), summing to 38 s.", "BoltzTraP2, band interpolation and Boltzmann transport, 2 runs (8 atoms, 2 bands): 3 s (160 irreducible k-points) and 5 s (69 irreducible k-points) on 4 vCPUs (Intel Xeon).", "Together these used 11 vCPU-minutes."]}}